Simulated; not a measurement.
{"series": "ZrO2 with 2 Y on cation sites and 1 anion vacancy, in a cell of 32 formula units, as a (111) film", "what_changes": "the strain", "about": "These values are gathered from the members' own records, and the series may have further members that aren't given here. A pair of members is compared in the methods that have both. The methods disagree on it if two put it in opposite orders, each by more than any stated margin, and it's otherwise too close to tell if one is within that margin. Signs are counted likewise. A percentage is null where the mean size is within the margin. Agreement between methods doesn't show that they're right.", "quantities": [{"quantity": "the monoclinic (P2₁/c) phase's energy over that of the polar phase in the film's named orientation, in meV per formula unit"}, {"quantity": "the tetragonal (P4₂/nmc) phase's energy over that of the polar phase in the film's named orientation, in meV per formula unit"}, {"quantity": "the best-oriented polar phase's energy over that of the polar phase in the film's named orientation, in meV per formula unit"}, {"quantity": "the polar phase's gap, in eV", "methods_and_checks": ["DFT, from structures that the learned potential PET-MAD proposed. Each semilocal functional has its own relaxations, and any other method is a single point on those of r²SCAN+rVV10. A film is a bulk cell, strained from its own composition's stress-free polar phase. The gap counts a defect's level. The nearest checks against measurements follow. The HSE06 gap, against a film of Hf0.5Zr0.5O2: 6% too high on 1 value (mark 10%). This met our marks."], "agreement": {"margin": 0.03, "all methods": {"on_each_pair's_order": {"agree": 7, "disagree": 0, "too_close_to_tell": 8}}, "r²SCAN against r²SCAN+rVV10": {"on_each_pair's_order": {"agree": 8, "disagree": 0, "too_close_to_tell": 7}, "mean_difference": 0.07, "mean_absolute_difference_as_percent_of_the_mean_size": 1.9}, "PBEsol against r²SCAN+rVV10": {"on_each_pair's_order": {"agree": 9, "disagree": 0, "too_close_to_tell": 6}, "mean_difference": -0.395, "mean_absolute_difference_as_percent_of_the_mean_size": 10.6}, "HSE06 against r²SCAN+rVV10": {"on_each_pair's_order": {"agree": 8, "disagree": 0, "too_close_to_tell": 7}, "mean_absolute_difference_as_percent_of_the_mean_size": 29.4}, "LDA against r²SCAN+rVV10": {"on_each_pair's_order": {"agree": 6, "disagree": 0, "too_close_to_tell": 4}, "mean_difference": -0.418, "mean_absolute_difference_as_percent_of_the_mean_size": 11.2}}}, {"quantity": "the barrier to uniform reversal by the tetragonal structure, in meV per formula unit"}, {"quantity": "the barrier to uniform reversal across the cation planes, in meV per formula unit"}, {"quantity": "the barrier on the lowest free path found, in meV per formula unit"}, {"quantity": "the polarisation that reverses by the tetragonal structure, in μC/cm²", "methods_and_checks": ["DFT, from structures that the learned potential PET-MAD proposed. Each semilocal functional has its own relaxations, and any other method is a single point on those of r²SCAN+rVV10. A film is a bulk cell, strained from its own composition's stress-free polar phase. The nearest checks against measurements follow, for r²SCAN+rVV10. The polarisation by the tetragonal route, against spontaneous ones inferred from Y-doped HfO2 films: 12% off on 3 values (mark 20%). This met our marks. That polarisation, against √3 times the remanent one of (111) HfO2 films with Ce, Y or Zr: 2.1 times as large on 5 values (mark 20%); the changes are 46% off; 2 of 2 go the right way. This missed our marks. A remanent value counts only the part of a film that is polar and switches."], "agreement": {"margin": 0.3, "all methods": {"on_each_pair's_order": {"agree": 13, "disagree": 0, "too_close_to_tell": 2}}, "r²SCAN against r²SCAN+rVV10": {"on_each_pair's_order": {"agree": 14, "disagree": 0, "too_close_to_tell": 1}, "mean_difference": -1.93, "mean_absolute_difference_as_percent_of_the_mean_size": 4.1}, "PBEsol against r²SCAN+rVV10": {"on_each_pair's_order": {"agree": 14, "disagree": 0, "too_close_to_tell": 1}, "mean_difference": 0.7, "mean_absolute_difference_as_percent_of_the_mean_size": 1.5}, "LDA against r²SCAN+rVV10": {"on_each_pair's_order": {"agree": 9, "disagree": 0, "too_close_to_tell": 1}, "mean_difference": 2.18, "mean_absolute_difference_as_percent_of_the_mean_size": 4.6}}}, {"quantity": "the polarisation that reverses across the cation planes, in μC/cm²", "methods_and_checks": ["DFT, from structures that the learned potential PET-MAD proposed. Each semilocal functional has its own relaxations, and any other method is a single point on those of r²SCAN+rVV10. A film is a bulk cell, strained from its own composition's stress-free polar phase. The nearest checks against measurements follow, for r²SCAN+rVV10. The polarisation by the tetragonal route, against spontaneous ones inferred from Y-doped HfO2 films: 12% off on 3 values (mark 20%). This met our marks. That polarisation, against √3 times the remanent one of (111) HfO2 films with Ce, Y or Zr: 2.1 times as large on 5 values (mark 20%); the changes are 46% off; 2 of 2 go the right way. This missed our marks. A remanent value counts only the part of a film that is polar and switches."], "agreement": {"margin": 0.3, "all methods": {"on_each_pair's_order": {"agree": 8, "disagree": 0, "too_close_to_tell": 2}}, "r²SCAN against r²SCAN+rVV10": {"on_each_pair's_order": {"agree": 9, "disagree": 0, "too_close_to_tell": 1}, "mean_difference": 1.34, "mean_absolute_difference_as_percent_of_the_mean_size": 2.0}, "PBEsol against r²SCAN+rVV10": {"on_each_pair's_order": {"agree": 9, "disagree": 0, "too_close_to_tell": 1}, "mean_difference": -0.12, "mean_absolute_difference_as_percent_of_the_mean_size": 0.3}, "LDA against r²SCAN+rVV10": {"on_each_pair's_order": {"agree": 8, "disagree": 0, "too_close_to_tell": 2}, "mean_difference": 0.26, "mean_absolute_difference_as_percent_of_the_mean_size": 0.5}}}]}